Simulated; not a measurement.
{"formula": "C32H24Cl2Cu2N4O6", "space_group": "P-1", "property": "orbital make-up of the electronic states", "method": {"name": "r²SCAN+rVV10, with Löwdin's projections of the states", "program": "our DFT code", "known_error": "In our tests on 61 crystals, our DFT code and VASP agreed within 0.05 eV on a centre and 1 point on a share nine times in ten, but another choice of orbitals often changes a share by 10 to 60% of itself, and typically moves a centre by 0.1 eV, or by 0.3 for an early metal's d and 0.7 for a metal's p."}, "notes": ["Our DFT code projects the states on free atoms' orbitals, made orthogonal by Löwdin's method, and our own script averages over energy, so counts and shares are approximate.", "A shell's centre is the mean energy of the middle 80% of its filled states, over all its element's atoms, and its marks are the means around their 10% and 90% points. Its count includes its share of the bonds, so a formally empty shell has one too.", "Energies are from the valence-band top, and states are counted down to −12 eV. A shell may have gaps between its marks, so its centre is a mean and needn't be a level. Weight in a distant band can pull a mark far out, and the centre too.", "The shares of the highest filled and the lowest empty state are means over any states that are degenerate with them. Those within 0.3 eV can differ, since a flatter band nearby can outweigh that state.", "The rest of the states lies in shells that aren't named, such as most elements' outer s, or in no orbital, as between the atoms. Most metals' empty p shells aren't projected on, so their neighbours' counts and shares take in part of that weight.", "The remaining notes are on the crystal's structure and ground state.", "r²SCAN binds monovalent Cu in oxides too weakly against divalent Cu and the metal, by about 0.1 eV for each Cu atom in our test against measurement. So it makes Cu₂O unstable against CuO and Cu, though the real one is stable. r²SCAN binds monovalent Cu in halides too weakly against divalent Cu and the metal, by 0.3 to 0.5 eV for each Cu atom in our tests against measurement. So it makes the real CuCl, CuBr and CuI unstable, and halides with less Cu too stable.", "Without a U, the gap in r²SCAN+rVV10 of a compound with moments on an open d shell can be several times too narrow.", "r²SCAN+rVV10 can choose the wrong magnetic order, or give one to a crystal that really has none."], "caution": "Some of these results are doubtful; see the notes after them.", "values": {"filled_shells": {"N 2p": {"electrons_per_atom": 3.6, "centre_eV": -5.28, "lower_mark_eV": -10.3, "upper_mark_eV": -1.7}, "H 1s": {"electrons_per_atom": 0.6, "centre_eV": -6.23, "lower_mark_eV": -9.9, "upper_mark_eV": -3.4}, "Cu 3d": {"electrons_per_atom": 9.3, "centre_eV": -2.1, "lower_mark_eV": -4.4, "upper_mark_eV": -0.4}, "C 2p": {"electrons_per_atom": 2.7, "centre_eV": -5.22, "lower_mark_eV": -9.8, "upper_mark_eV": -1.4}, "O 2p": {"electrons_per_atom": 4.8, "centre_eV": -3.96, "lower_mark_eV": -8.0, "upper_mark_eV": -1.0}, "Cl 3p": {"electrons_per_atom": 5.7, "centre_eV": -1.29, "lower_mark_eV": -2.8, "upper_mark_eV": -0.4}}, "shares_within_0.3_eV_of_the_valence_band_top_percent": {"Cu 3d": 40, "Cl 3p": 21, "O 2p": 16, "N 2p": 11, "C 2p": 7, "H 1s": 1, "the rest": 6}, "shares_within_0.3_eV_of_the_conduction_band_bottom_percent": {"Cu 3d": 60, "O 2p": 13, "N 2p": 13, "C 2p": 3, "H 1s": 1, "Cl 3p": 1, "the rest": 8}, "shares_of_the_highest_filled_state_percent": {"Cu 3d": 47, "Cl 3p": 33, "O 2p": 9, "C 2p": 6, "N 2p": 2, "the rest": 3}, "shares_of_the_lowest_empty_state_percent": {"Cu 3d": 60, "O 2p": 13, "N 2p": 12, "C 2p": 3, "H 1s": 1, "the rest": 8}, "other_spins_edge_below_the_valence_band_top_eV": 0.18, "other_spins_edge_above_the_conduction_band_bottom_eV": 0.56, "top_and_bottom_have_opposite_spins": false}, "structure": {"cell": {"a": 8.587, "b": 9.646, "c": 10.27, "alpha": 61.73, "beta": 69.23, "gamma": 77.85}, "sites": [["N", "2i", 0.1833, 0.2234, 0.2069], ["N", "2i", 0.2919, 0.3581, 0.3278], ["H", "2i", -0.0121, 0.1492, 0.1908], ["H", "2i", 0.0122, 0.3124, 0.6389], ["H", "2i", 0.1273, 0.772, 0.367], ["H", "2i", 0.1607, 0.0911, 0.9665], ["H", "2i", 0.1857, 0.6508, 1.0057], ["H", "2i", 0.2019, 0.0089, 0.6446], ["H", "2i", 0.2435, 0.469, 0.4685], ["H", "2i", 0.2501, 0.5271, 0.818], ["H", "2i", 0.2875, 0.7786, 0.1156], ["H", "2i", 0.4048, 0.1367, 0.6689], ["H", "2i", 0.468, 0.1335, 0.8647], ["H", "2i", 0.4656, 0.4482, 0.6266], ["Cu", "2i", 0.0667, 0.2831, 0.3822], ["C", "2i", 0.1205, 0.1665, 0.1424], ["C", "2i", 0.2193, 0.1325, 0.0183], ["C", "2i", 0.2633, 0.8478, 0.4738], ["C", "2i", 0.3149, 0.6821, 0.9597], ["C", "2i", 0.3329, 0.003, 0.5833], ["C", "2i", 0.3383, 0.4391, 0.381], ["C", "2i", 0.348, 0.2486, 0.1518], ["C", "2i", 0.3711, 0.7522, 0.0216], ["C", "2i", 0.3782, 0.559, 0.7793], ["C", "2i", 0.3877, 0.1554, 0.9625], ["C", "2i", 0.3856, 0.9272, 0.4868], ["C", "2i", 0.4062, 0.3217, 0.2167], ["C", "2i", 0.4255, 0.6407, 0.8405], ["C", "2i", 0.4463, 0.0751, 0.5965], ["C", "2i", 0.4575, 0.2139, 0.0306], ["C", "2i", 0.4973, 0.5171, 0.6708], ["O", "2i", 0.0045, 0.7633, 0.3937], ["O", "2i", 0.1225, 0.8268, 0.5783], ["O", "2i", 0.3039, 0.8084, 0.3658], ["Cl", "2i", 0.0557, 0.4447, 0.7298]], "relaxed_in": "r²SCAN+rVV10", "starting_structure": "a measured one from the Crystallography Open Database"}, "ground_state": {"method": "r²SCAN+rVV10", "program": "our DFT code", "energy_above_hull_meV_per_atom": 198, "magnetic_order": "ferromagnetic", "kind_of_order_is_decided_in_this_method": false}, "notes_on_the_results": {"notes": ["What a shell has below the lowest energy that is counted, as in the 2s bands of N, O and F, is left out, so its count can be short. That limit may run through a band here, so the marks and centres of N 2p may depend on it.", "The remaining notes are on the crystal's structure and ground state.", "Its volume ends 5% smaller than in the measured structure from which it began. The calculation leaves out thermal and zero-point expansion.", "The magnetic order is undecided, since the lowest states are too close to rank with confidence.", "The gap depends on the order: in r²SCAN+rVV10 and on the same k-points, another state, with opposed spins and no net moment, has a gap that is 0.05 eV wider."]}, "run_times": {"this_property": ["Our DFT code, r²SCAN+rVV10 single point with density of states (70 atoms, 3×3×3 k-mesh, 7×7×7 k-mesh for the density of states, spin-polarised): 12 min on 16 vCPUs (Intel Xeon)."]}}